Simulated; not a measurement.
{"formula": "NiIr2Pd", "space_group": "R-3m", "property": "orbital make-up of the electronic states", "method": {"name": "r²SCAN, with Löwdin's projections of the states", "program": "our DFT code", "known_error": "In our tests on 61 crystals, our DFT code and VASP agreed within 0.05 eV on a centre and 1 point on a share nine times in ten, but another choice of orbitals often changes a share by 10 to 60% of itself, and typically moves a centre by 0.1 eV, or by 0.3 for an early metal's d and 0.7 for a metal's p."}, "notes": ["Our DFT code projects the states on free atoms' orbitals, made orthogonal by Löwdin's method, and our own script averages over energy, so counts and shares are approximate.", "A shell's centre is the mean energy of the middle 80% of its filled states, over all its element's atoms, and its marks are the means around their 10% and 90% points. Its count includes its share of the bonds, so a formally empty shell has one too.", "Energies are from the Fermi level, and states are counted down to −12 eV. A shell may have gaps between its marks, so its centre is a mean and needn't be a level. Weight in a distant band can pull a mark far out, and the centre too.", "Densities of states are of both spins, and are converged to about 5%, except beside narrow peaks and in dips. Those at the Fermi level are averaged over about 0.1 eV, so beside a steep edge they take in its tail.", "The rest of the states lies in shells that aren't named, such as most elements' outer s, or in no orbital, as between the atoms. Most metals' empty p shells aren't projected on, so their neighbours' counts and shares take in part of that weight.", "These states are calculated without spin–orbit coupling, which would split Ir 5d.", "The remaining notes are on the crystal's structure and ground state.", "r²SCAN can give a metal moments that are too large, or that the real one lacks, and can choose the wrong order."], "values": {"filled_shells": {"Ni 3d": {"electrons_per_atom": 8.7, "centre_eV": -2.16, "lower_mark_eV": -4.4, "upper_mark_eV": -0.6}, "Ir 5d": {"electrons_per_atom": 7.9, "centre_eV": -3.49, "lower_mark_eV": -6.2, "upper_mark_eV": -0.7}, "Pd 4d": {"electrons_per_atom": 9.2, "centre_eV": -3.23, "lower_mark_eV": -5.7, "upper_mark_eV": -0.9}}, "states_at_the_fermi_level_per_eV_per_atom": 1.06, "mean_states_per_eV_per_atom_in_ranges_from_the_fermi_level": {"−1.5 to 0 eV": 1.4, "−0.3 to 0 eV": 1.25, "0 to 0.3 eV": 1.11, "0 to 1.5 eV": 0.76}, "shares_at_the_fermi_level_percent": {"Ir 5d": 55, "Pd 4d": 19, "Ni 3d": 19, "the rest": 7}, "states_at_the_fermi_level_per_eV_per_atom_of_its_element": {"Ni 3d": 0.79, "Ir 5d": 1.18, "Pd 4d": 0.81}}, "structure": {"cell": {"a": 2.697, "c": 25.849}, "sites": [["Ni", "3a", 0, 0, 0], ["Ir", "6c", 0, 0, 0.2554], ["Pd", "3b", 0, 0, 0.5]], "relaxed_in": "r²SCAN", "starting_structure": "a calculated one from the Alexandria database"}, "ground_state": {"method": "r²SCAN", "program": "our DFT code", "energy_above_hull_meV_per_atom": 80, "magnetic_order": "ferromagnetic"}, "notes_on_the_results": {"notes": ["Within 1.5 eV of the Fermi level the density of states, per eV and atom and averaged over about 0.1 eV, is highest (1.58) at −1.35 eV. Within 1.5 eV of the Fermi level it is lowest (0.32) at the upper end of that range."]}, "run_times": {"this_property": ["Our DFT code, r²SCAN single point with density of states, 2 runs (4 atoms, 28×28×28 k-mesh for the density of states, spin-polarised): 43 s (15×15×15 k-mesh) and 86 s (23×23×23 k-mesh) on 16 vCPUs (AMD EPYC)."]}}